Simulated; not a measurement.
{"formula": "MnFeCuGe2", "space_group": "Pmma", "property": "a calculation that gave no result", "of": {"calculation": "magnetocrystalline anisotropy", "settings": {"functional": "r2SCAN", "self-consistent": false}}, "method": {"name": "magnetocrystalline anisotropy, for the crystal as relaxed in r²SCAN", "program": "dft"}, "notes": ["The remaining notes are on the crystal's structure and ground state.", "r²SCAN puts the magnetic metals Cr, Fe and Co too low in energy beside many of their compounds, so one that has been made can seem unstable, most of all where that element is among its competing phases.", "r²SCAN can give a metal moments that are too large, or that the real one lacks, and can choose the wrong order."], "structure": {"cell": {"a": 5.078, "b": 4.032, "c": 6.786}, "sites": [["Mn", "2a", 0, 0, 0], ["Fe", "2e", 0.25, 0, 0.3333], ["Cu", "2d", 0, 0.5, 0.5], ["Ge", "2e", 0.25, 0, 0.6843], ["Ge", "2f", 0.25, 0.5, 0.1303]], "relaxed_in": "r²SCAN", "starting_structure": "a calculated one, made by putting other elements into a structure from the Materials Project or the Crystallography Open Database and relaxing it with the learned potential PET-OMat"}, "ground_state": {"method": "r²SCAN", "program": "dft", "energy_above_hull_meV_per_atom": 72, "magnetic_order": "ferromagnetic"}, "notes_on_the_results": {"notes": ["The anisotropy is not settled, since the spins' response to spin–orbit coupling comes out unstable. An unstable response may be the method's fault, or the calculated collinear order may be no minimum."]}, "run_times": {"this_calculation": ["r²SCAN single point with force-theorem magnetic anisotropy, stopped by an error, 3 runs (10 atoms, 324 k-points, spin-polarised): 45 s to 1.8 min each on 16 vCPUs (AMD EPYC), summing to 3.5 min."]}}